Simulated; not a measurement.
{"fragment": "HCO", "formula": "CHO", "covered_by": "dmbd*, 2 in the cell, or 1.3 a nm²", "abbreviations": {"dmbd": "2,3-dimethylbutadiene, C6H10"}, "face": "Ru(0001)", "about": "Part of a network of reactions for the thermal atomic layer deposition of Ru on itself. The slab was cut from the crystal at rev-vdW-DF2's lattice (a = 2.711, c = 4.276 Å), and is 6.4 Å thick, with its lowest 50% of atoms held. In rev-vdW-DF2's tests of this slab with Cl, CO and an adatom, a finer k-mesh than the energies' moved an energy of adsorption by up to 0.01 eV (0.5%), a wider cell (where the site was the same) by 0.01 eV (0.6%), and more held layers by 0.07 eV (3.3%), where the percentages are of those energies' mean size.", "method": "Plane-wave PAW DFT in our DFT code. rev-vdW-DF2 made the structures and vibrations, from starts that learned potentials proposed, and r²SCAN+rVV10, optB88-vdW and RPBE are single points on those structures. optB88-vdW is close kin to rev-vdW-DF2, so their agreement shows little. RPBE has no dispersion, so it binds large fragments too weakly, to the slab and to each other. A star marks what is adsorbed. Energies are electronic, with no zero-point energy unless they say so. PET-MAD ran with D3 dispersion. The slab is Ru100, with its lowest 50 atoms held, in a cell of 1.59 nm² by 25 Å, with a dipole correction. Its k-mesh is 2×2 shifted for structures and 3×3 shifted for energies, which are extrapolated from a Gaussian smearing of 0.2 eV. Each energy had a search for lower electronic states. rev-vdW-DF2's also tested for a magnet, and the other methods have spin only where it found one. In a bond or a structure the slab's atoms are marked (s) and the layer's (l), and z is from the slab's highest atom under the layer alone. Atoms count as bonded within 1.22 times the sum of their covalent radii plus 0.1 Å, and hollows of different stacking aren't told apart. Wavenumbers are with the slab held still, so by the reduced mass the stretch of a bond to one of its atoms is too low, by up to about half where that atom is much the lighter. The layer is held still too, so the stretch of a heavy atom's bond to one of its light atoms can be several times too low. The layer's copies are spectators, and whatever the equation names is added to them. Every structure has that same count, which stay whole on the slab but are arranged anew, and its energy is taken against the layer alone, as its own search arranged it, which needn't be the lowest way. What is added can squeeze the spectators into the rest of a small cell, which can cost more than on a wide face at this coverage. Only a metal atom that is added, bare or in a complex, may bond to spectators, and not if one of its ligands is their like. Any other bond to one counts as another species, and so as another step. Whether such a layer would form, or last at a process's temperature, isn't tested here.", "the_layer_alone_in_rev-vdW-DF2": {"copies_by_their_bonds": {"C to 1 Ru (×2); C to 2 Ru; C to 3 Ru; H to 1 Ru (×2)": 1, "C to 1 Ru (×3); C to 3 Ru": 1}}, "known_errors": ["Against 9 binding energies of H, O and small molecules on Ru, Rh and Ir, derived from measurements, the mean absolute error was 0.33 eV (29% of the mean size) in rev-vdW-DF2, 0.49 (43%) in r²SCAN+rVV10, 0.33 (29%) in optB88-vdW and 0.29 (25%) in RPBE. In rev-vdW-DF2, all of them were too strong. RPBE's error is mostly that of NH₃ and two alkanes, which it binds too weakly or not at all. In rev-vdW-DF2, 7 differences between them of over 0.2 eV (0.61 on average) were 25% off, and 100% had the right sign. So rev-vdW-DF2 missed our pass mark (0.2 eV and 25%, with differences under 50% off and 85% right in sign). Trends between faces are barely tested. No measured case had a halogen, a precursor or a large ligand, or was on Mo or a compound.", "That check is of clean faces. Among spectators only two values were checked, water's binding among O on Ru and CO's barrier to burning among O on Rh (with 0.44 of a layer, against the measured 0.5), and the mean absolute error was 0.18 eV (20% of the mean size) in rev-vdW-DF2, 0.33 (37%) in r²SCAN+rVV10, 0.18 (21%) in optB88-vdW and 0.27 (30%) in RPBE. These are too few for a pass.", "A lower arrangement may exist. A fragment that is no step's reactant has seldom had such a start.", "Of 161 random states and tops on covered faces, a search twice as long from another seed found one lower by over 0.1 eV for 29 (18%), by 1.12 eV at most, and only a higher one for 25. It found one for 1 of the 2 that had none.", "In 14 random cases with no spin in the narrower cells, VASP's r²SCAN+rVV10 gave the saddles' heights over their two ends within 0.008 eV of this program's on average (1.0% of their mean size), and 0.04 eV at worst."], "search": "The learned potential PET-MAD relaxed 73 starts, and then 32 changes to the lowest. Some were set aside, as it broke up (4 starts); a spectator broke up (2 starts); it bonded to a spectator (2 starts). Another learned potential relaxed the lowest again. DFT relaxed 4 of the proposed structures.", "reaction": "CH4(g) + H2O(g) → HCO* + 2.5 H2(g)", "its_energy_eV": {"covered": {"rev-vdW-DF2": 1.16, "r²SCAN+rVV10": 1.3, "optB88-vdW": 1.12, "RPBE": 1.93, "range": "0.81 eV, 59% of their mean size (0.18 eV without RPBE)", "signs": "agree"}, "clean": {"rev-vdW-DF2": 1.14, "r²SCAN+rVV10": 1.23, "optB88-vdW": 1.13, "RPBE": 1.88}}, "rise_from_the_clean_face_eV": {"rev-vdW-DF2": 0.02, "r²SCAN+rVV10": 0.07, "optB88-vdW": -0.01, "RPBE": 0.05, "range": "0.08 eV, of values near zero (0.08 eV without RPBE)", "signs": "too near zero to tell"}, "in_rev-vdW-DF2": {"bonded": "C to 2 Ru; O to 1 Ru", "bonded_on_the_clean_face": "C to 2 Ru; O to 2 Ru", "bonds_to_the_slab_Å": {"C1–Ru(s)": [2.11, 2.12], "O3–Ru(s)": [2.06]}, "own_bonds_Å": {"C1–H2": 1.11, "C1–O3": 1.32}, "bader_charge_e": -0.64, "bader_charges_e": {"C1": 0.32, "H2": 0.05, "O3": -1.01}, "work_function_eV": {"the_layer_alone": 4.05, "with_it": 4.07}, "wavenumbers_cm-1": "136 195 239 376 465 581 1104 1169 2859", "to_the_nearest_spectators_Å": ["O3–H(l) 2.34", "O3–H(l) 4.09"], "structure_Å": "C1 0.00 0.00 1.52; H2 0.59 0.36 2.39; O3 -1.06 -0.73 1.84; Ru(s) 1.06 -0.98 -0.04; Ru(s) -0.34 1.39 -0.03; Ru(s) -1.71 -1.00 -0.09; H(l) -3.10 -0.58 2.96; H(l) 0.90 -4.27 2.37"}, "notes": ["Some of the clean face's values are from a cell of another width."], "doubts": ["Some of these results are doubtful; see the notes after them."], "notes_on_the_results": {"doubts": ["In rev-vdW-DF2 3 of 4 starts of HCO* didn't stay as they were. The lowest of those became CO* + H*, 1.16 eV below the given state, which may be short-lived.", "In rev-vdW-DF2 2 of 5 starts of HCO* on the clean face didn't stay as they were. The lowest of those became CO* + H*, 1.00 eV below the given state, which may be short-lived."]}, "run_times": ["a search for a fragment's layers with the learned potential PET-MAD (212 atoms): 4,407 s on 16 vCPUs (AMD EPYC).", "anneals by molecular dynamics, and relaxations with a learned potential, and not DFT (132 atoms): 113 s on one shared H100.", "relaxations with a learned potential, and not DFT, 2 runs (132 to 135 atoms): 1 to 3 s each on one shared H100.", "rev-vdW-DF2 relaxation of a slab in our DFT code, 8 runs (132 to 135 atoms): 158 to 665 s each on 16 vCPUs (AMD EPYC).", "a run of our DFT code that needed more memory (132 atoms): 815 s on 16 vCPUs (AMD EPYC).", "rev-vdW-DF2 single point on a slab in our DFT code, with a search for lower electronic states (132 atoms): 463 s on 32 vCPUs (AMD EPYC).", "a search for a fragment's poses with the learned potential PET-MAD (103 atoms): 257 s on 16 vCPUs (AMD EPYC).", "a search for a fragment's poses among spectators with the learned potential PET-MAD (135 atoms): 660 s on 16 vCPUs (Intel Xeon).", "r²SCAN+rVV10 single point on a slab in our DFT code, with a search for lower electronic states, 2 runs (132 to 135 atoms): 349 to 447 s each on 16 vCPUs (AMD EPYC).", "optB88-vdW single point on a slab in our DFT code, with a search for lower electronic states, 2 runs (132 to 135 atoms): 102 to 189 s each on 16 vCPUs (AMD EPYC, Intel Xeon).", "RPBE single point on a slab in our DFT code, with a search for lower electronic states, 2 runs (132 to 135 atoms): 103 to 145 s each on 16 vCPUs (AMD EPYC).", "rev-vdW-DF2 single point on a slab in our DFT code, with a search for lower electronic states, 2 runs (132 to 135 atoms): 83 to 1,644 s each on 16 vCPUs (AMD EPYC, Intel Xeon).", "rev-vdW-DF2 force constants of an adsorbate by finite differences in our DFT code (135 atoms): 1,038 s on 16 vCPUs (Intel Xeon)."]}